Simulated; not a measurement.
{"formula": "MgSc2HfO6", "space_group": "R3", "property": "second-order optical susceptibility", "method": {"name": "r²SCAN perturbation theory to third order, for the electrons at low frequency with the ions held", "program": "The DFT code, with our own scripts for the figures over directions", "known_error": "In our tests on 17 crystals with gaps over 1.5 eV in r²SCAN, a main entry was typically 15% from the one measured with infrared light and at worst 3 times it, in NaNO₂, and small entries were far rougher."}, "notes": ["The response has local fields but no excitons, and keeps r²SCAN's own gap, which is about 5.2 eV on its k-mesh, though a mesh can miss the band edges.", "d is half of χ⁽²⁾, in Voigt's notation with x along a and z along c. Symmetry, and Kleinman's at low frequency, gives the entries that aren't listed, and all change sign in the inverted crystal.", "A powder's d is Kurtz and Perry's root mean square over orientations, which ignores phase matching. The largest d is a size, without its sign.", "Miller's ratio is the powder's d over the cube of the mean linear susceptibility.", "The values leave out spin–orbit coupling.", "The remaining notes are on the crystal's structure and ground state.", "The gap in r²SCAN is typically 20 to 30% too narrow, by our tests."], "values": {"powder_d_pm_per_V": 2.07, "largest_d_with_pump_and_harmonic_polarised_alike_pm_per_V": 2.95, "light_polarised_for_that_d": "along c", "d_pm_per_V": {"d33": -2.95, "d11": 1.56, "d22": 1.4, "d31": 1.28}, "refractive_indices_for_light_polarised": {"across c": 2.037, "along c": 1.974}, "miller_ratio_pm_per_V": 0.072}, "structure": {"cell": {"a": 5.311, "c": 14.216}, "sites": [["Mg", "3a", 0, 0, 0], ["Sc", "3a", 0, 0, 0.2129], ["Sc", "3a", 0, 0, 0.7102], ["Hf", "3a", 0, 0, 0.5005], ["O", "9b", 0.0061, 0.3057, 0.1057], ["O", "9b", 0.0371, 0.6669, 0.2709]], "relaxed_in": "r²SCAN", "starting_structure": "a calculated one from the Alexandria database"}, "ground_state": {"method": "r²SCAN", "program": "dft", "energy_above_hull_meV_per_atom": 49, "magnetic_order": "none"}, "run_times": {"this_property": ["r²SCAN DFPT Raman tensors and χ⁽²⁾ with their ground state (10 atoms, 3×3×3 k-mesh, 4×4×4 k-mesh for the density and further k-points of its own for the field's response): 58 s on 16 vCPUs (Intel Xeon)."]}}